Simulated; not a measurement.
{"formula": "AgAlTeS", "space_group": "Cc", "property": "dielectric response", "method": {"name": "r²SCAN perturbation theory for the field, and r²SCAN+rVV10 finite displacements for the vibrations, at 0 K", "program": "dft"}, "notes": ["The indices and the reflectance, at normal incidence, hold well below the gap and above the vibrations, and the polarisability is by Clausius and Mossotti's relation. A single permittivity is a mean over directions, and the single index and the reflectance follow from the mean electronic permittivity. The principal indices are listed lowest first, and the birefringence is their spread.", "Tensors have x along a and y in the plane of a and b, and a Born tensor is that of the atom at its site's listed position, with a row for each direction of the field.", "The listed frequencies are harmonic, at Γ and transverse, with each degenerate set given once. Stability away from Γ wasn't calculated.", "The static permittivity is for a cell that keeps its shape, so it leaves out any part from a piezoelectric strain.", "The values leave out spin–orbit coupling.", "The remaining notes are on the crystal's structure and ground state.", "r²SCAN+rVV10 puts Cu's and Ag's filled d levels too high, so such a compound's gap is typically 0.6 to 1.1 eV too narrow, and can close."], "values": {"static_permittivity": 8.84, "electronic_permittivity": 6.55, "ionic_permittivity": 2.29, "refractive_index": 2.56, "principal_refractive_indices": [2.502, 2.58, 2.595], "birefringence": 0.093, "reflectance_below_the_gap": 0.192, "electronic_polarisability_Å3_per_formula_unit": 15.6, "static_permittivity_tensor": [[8.87, 0, 0.42], [0, 9.01, 0], [0.42, 0, 8.65]], "electronic_permittivity_tensor": [[6.63, 0, 0.2], [0, 6.66, 0], [0.2, 0, 6.37]], "born_charges_e": [{"site": "Ag", "mean": 1.06, "tensor": [[1.15, 0.04, 0.04], [-0.09, 1.14, -0.01], [0.02, -0.02, 0.9]]}, {"site": "Al", "mean": 2.62, "tensor": [[2.59, -0.1, 0.03], [0.12, 2.62, -0.03], [0.05, -0.09, 2.64]]}, {"site": "Te", "mean": -1.49, "tensor": [[-1.57, 0.19, -0.51], [0.12, -1.57, 0.37], [-0.46, 0.26, -1.34]]}, {"site": "S", "mean": -2.18, "tensor": [[-2.17, -0.07, 0.44], [-0.26, -2.19, 0.62], [0.39, 0.57, -2.2]]}], "infrared_active_frequencies_cm-1": [34, 35, 57, 65, 90, 97, 124, 129, 135, 138, 209, 218, 221, 227, 249, 299, 324, 376, 395, 412, 429], "permittivity_that_each_adds": [0.03, 0.03, 0.04, 0.01, 0.08, 0.16, 0.06, 0.08, 0.02, 0.08, 0.02, 0.1, 0.02, 0.09, 0.08, 0.42, 0.08, 0.18, 0.27, 0.08, 0.36], "other_optical_frequencies_cm-1": [], "highest_polar_longitudinal_frequency_cm-1": 466}, "structure": {"cell": {"a": 8.503, "b": 8.535, "c": 6.848, "beta": 125.71}, "sites": [["Ag", "4a", 0, 0.1505, 0], ["Al", "4a", 0.0387, 0.3913, 0.498], ["Te", "4a", 0.1625, 0.1333, 0.746], ["S", "4a", 0.1348, 0.3997, 0.2505]], "relaxed_in": "r²SCAN+rVV10", "starting_structure": "a calculated one from the Open Quantum Materials Database"}, "ground_state": {"method": "r²SCAN+rVV10", "program": "dft", "energy_above_hull_meV_per_atom": 61, "magnetic_order": "none"}, "notes_on_the_results": {"notes": ["Of the 2.29 that the ions add to the mean permittivity, 0.42 comes from the vibration at 299 cm⁻¹ (kinetic energy 82% Al and 17% Te), 0.36 from that at 429 cm⁻¹ (51% S and 49% Al) and 0.27 from that at 395 cm⁻¹ (59% S and 40% Al). The lowest vibration that adds 0.1 or more is at 97 cm⁻¹ (49% Ag, 20% Al, 19% S and 12% Te), and adds 0.16. The polar vibrations' mean frequency, weighted by what each adds and taken over inverse squares, is 177 cm⁻¹. That leaves out those under 57 cm⁻¹, which together add only 0.06.", "The lowest optical vibration's kinetic energy is 66% Ag and 26% Te, and the highest one's 51% S and 49% Al."], "on_the_method": {"known_error": "In our tests against measurements, in r²SCAN, electronic permittivities over 5, in transition metals' compounds, were typically 16% too high (12 crystals), and static ones under 20 in those compounds were 13% off (10, mostly measured at room temperature)."}}, "run_times": {"this_property": ["r²SCAN+rVV10 finite-difference Γ-point phonons with their ground state (8 atoms, 75 k-points): 74 s on 16 vCPUs (AMD EPYC).", "r²SCAN DFPT permittivity and Born charges with their ground state (8 atoms, 75 k-points, 320-point k-mesh for the density and further k-points of its own for the field's response): 60 s on 16 vCPUs (AMD EPYC).", "Together these used 36 vCPU-minutes."]}}